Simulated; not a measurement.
{"formula": "CaP", "space_group": "P-62m", "property": "point defect", "of": {"defect": "N on P's site", "site": ["P", "2e", 0, 0, 0.3042]}, "method": {"name": "HSE06 supercell at one k-point, with the atoms held where r²SCAN left them after a search in PBEsol, and corrected for its size", "program": "VASP 6.6.1, with our DFT code for the band gap and the permittivities, and pydefect 0.10.1 for the correction"}, "notes": ["An electron that might trap itself beside it wasn't sought. Only the nearest neighbours are listed, so longer bonds may be left out."], "values": {"host_band_gap_eV": 1.0, "stable_charges": [0], "transition_levels": []}, "structure": {"cell": {"a": 7.638, "c": 5.724}, "sites": [["Ca", "3f", 0.3083, 0, 0], ["Ca", "3g", 0.6428, 0, 0.5], ["P", "2e", 0, 0, 0.3042], ["P", "4h", "1/3", "2/3", 0.2007]], "relaxed_in": "r²SCAN", "starting_structure": "a calculated one from the Materials Project"}, "ground_state": {"method": "r²SCAN", "program": "our DFT code", "energy_above_hull_meV_per_atom": 0, "magnetic_order": "none"}, "notes_on_the_results": {"notes": ["Charges from +2 to −2 were calculated, in a supercell of 48 atoms whose images lie 9.5 Å apart. There, at one mean-value k-point, away from Γ, VASP relaxed 20 defect structures with PBEsol, and then, with r²SCAN, the best at each charge that the defect held. A relaxation stops, often at its first step in the second functional, once it is predicted to gain under 4 meV more in the first or 8 meV in the second, and that gain is counted. One that runs out of steps may have up to 50 meV left. The size correction (after Kumagai and Oba) uses a static permittivity of 10.0 to 15.3 by axis. Of two sites it is on the one that is lowest at a charge of 0, by 0.07 eV in PBEsol. Its other charges were started only there, and on another site its levels may differ.", "VASP then ran HSE06 on four of the defect's structures and on the perfect cell, with the atoms held. Those are the states that were stable in r²SCAN or might become so, and the hybrid hasn't tested any other charge. The valence-band top is the perfect cell's highest level, moved by r²SCAN's step from its k-point to the true top, and the gap of 1.0 eV is HSE06's by our DFT code.", "The defect is neutral at every Fermi level, with no level found in the gap. No positive state was found to be stable in the gap (though the crossing (+1/0) lies only 0.18 eV inside the valence band). No negative state was found to be stable in the gap (though the crossing (0/−1) lies only 0.15 eV inside the conduction band).", "Counting from the valence-band top, the study from r²SCAN's energies, in the same gap, has no level in the gap.", "At a charge of 0, it has 1 P at 1.80 Å, where P had 1 P at 2.24 Å, and lies 0.5 Å off the site.", "The remaining notes are on the crystal's structure and ground state.", "At its size, the gap in r²SCAN is typically 20 to 40% too narrow, by our tests, and can be under half the real one."], "on_the_method": {"known_error": "This sort of defect wasn't checked systematically, but donors' levels deeper than 0.1 eV were 0.3 eV from measured ones on average, and anion vacancies' 0.5 eV."}}, "run_times": {"this_property": ["Our DFT code, r²SCAN single point (12 atoms, 36 k-points): 12 s on 4 vCPUs (Intel Xeon).", "Our DFT code, HSE06 single point with band energies (12 atoms, 80 k-points, bands at 2 k-points): 78 s on 16 vCPUs (Intel Xeon).", "Our DFT code, r²SCAN single point with band energies (12 atoms, 80 k-points, bands at 4 k-points): 11 s on 4 vCPUs (Intel Xeon).", "Our DFT code, r²SCAN DFPT Γ-point phonons, permittivity and Born charges with their ground state (12 atoms, 96 k-points, 288-point k-mesh for the density and further k-points of its own for the field's response): 81 s on 16 vCPUs (AMD EPYC).", "pydefect, finite-size charge corrections, 38 runs: 2 to 7 s each on 4 vCPUs (AMD EPYC), summing to 2.2 min.", "Its runs, timed or not, include those on the perfect crystal, and the semilocal search for the defect's structures."]}}